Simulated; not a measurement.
{"formula": "In2CrVO6", "space_group": "R3", "property": "effective masses", "method": {"name": "r²SCAN+U without spin–orbit coupling or phonons, as the bare bands' conductivity masses, averaged over each edge's carriers at 300 K", "program": "The DFT code and BoltzTraP2 26.3.1"}, "notes": ["A carrier's mass is the harmonic mean over directions.", "The distance to the next band is the least at one k-point, among the states within 0.1 eV of the edge.", "A density-of-states mass is that of one band with both spins which would hold as many carriers.", "Spin–orbit coupling on its heavy atoms can change the masses markedly.", "The moments are held in their order, which a real crystal may have lost at 300 K. Another order, even of nearly the same energy, can halve or double a heavy mass.", "These masses can depend strongly on the U, and with the same U two codes differed by a quarter in one of our tests. Real carriers in such a crystal may hop as small polarons, which are left out.", "Coordinates of k are in the reciprocal axes of the conventional cell.", "The remaining notes are on the crystal's structure and ground state.", "In our tests on oxides, the gap in r²SCAN with a U missed measured ones by 0.5 eV on average, and was about as often too wide as too narrow.", "r²SCAN+U can choose the wrong magnetic order, or give one to a crystal that really has none."], "caution": "Some of these results are doubtful; see the notes after them.", "structure": {"cell": {"a": 5.28, "c": 13.884}, "sites": [["In", "3a", 0, 0, 0], ["In", "3a", 0, 0, 0.499], ["Cr", "3a", 0, 0, 0.7122], ["V", "3a", 0, 0, 0.2145], ["O", "9b", 0.0534, 0.7042, 0.7842], ["O", "9b", 0.0547, 0.3533, 0.2852]], "relaxed_in": "r²SCAN+U (U = 1 eV on Cr and 1 eV on V)", "starting_structure": "a calculated one from the Alexandria database"}, "values": {"electron_mass_mₑ": 1.5, "electron_masses_by_direction_mₑ": {"in the ab plane": 1.2, "along c": 2.4}, "electron_density_of_states_mass_mₑ": 0.69, "effective_density_of_conduction_states_at_300_K_per_cm3": 1.5e+19, "conduction_bottom_at": "Γ", "distance_to_the_next_conduction_band_of_its_spin_eV": 0.3, "distance_to_the_conduction_bottom_of_the_other_spin_eV": 0.18, "hole_mass_mₑ": 7.3, "hole_masses_by_direction_mₑ": {"in the ab plane": 7.2, "along c": 7.5}, "hole_density_of_states_mass_mₑ": 14, "effective_density_of_valence_states_at_300_K_per_cm3": 1.3e+21, "valence_top_at": "near k = (0.38, 0, 1.29)", "distance_to_the_next_valence_band_of_its_spin_eV": 0.0, "distance_to_the_valence_top_of_the_other_spin_eV": 1.95}, "ground_state": {"method": "r²SCAN+U", "program": "dft", "energy_above_hull_meV_per_atom": 46, "magnetic_order": "ferromagnetic", "kind_of_order_is_decided_in_this_method": false}, "notes_on_the_results": {"notes": ["The gap of these bands, 1.39 eV, is well under HSE06's, 2.54, but HSE06 can overstate the gaps of such compounds, so either may be the nearer.", "The remaining notes are on the crystal's structure and ground state.", "The magnetic order is undecided, since the lowest states are too close to rank with confidence.", "The gap depends on the order: in r²SCAN+U and on the same k-points, another state, with opposed spins and no net moment, has a gap that is 0.05 eV wider."], "on_the_method": {"known_error": "We have no test on magnets or on bands as narrow as its holes', whose masses depend strongly on the functional and the U, and whose real carriers often hop as small polarons."}}, "run_times": {"this_property": ["r²SCAN+U single point with band energies, 6 runs (10 atoms, 392 k-points, spin-polarised): from 12 s (bands at 1 k-point) to 32 s (bands at 320 k-points) on 16 vCPUs (AMD EPYC), summing to 2.3 min.", "BoltzTraP2, band interpolation and Boltzmann transport (10 atoms, 5 bands, 461 irreducible k-points): 7 s on 4 vCPUs (Intel Xeon).", "Together these used 37 vCPU-minutes."]}}